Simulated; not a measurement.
{"formula": "Hf4Ti2In3N3", "space_group": "C2/c", "property": "orbital make-up of the electronic states", "method": {"name": "r²SCAN, with Löwdin's projections of the states", "program": "our DFT code", "known_error": "In our tests on 61 crystals, our DFT code and VASP agreed within 0.05 eV on a centre and 1 point on a share nine times in ten, but another choice of orbitals often changes a share by 10 to 60% of itself, and typically moves a centre by 0.1 eV, or by 0.3 for an early metal's d and 0.7 for a metal's p."}, "notes": ["Our DFT code projects the states on free atoms' orbitals, made orthogonal by Löwdin's method, and our own script averages over energy, so counts and shares are approximate.", "A shell's centre is the mean energy of the middle 80% of its filled states, over all its element's atoms, and its marks are the means around their 10% and 90% points. Its count includes its share of the bonds, so a formally empty shell has one too.", "What a shell has below the lowest energy that is counted, as in the 2s bands of N, O and F, is left out, so its count can be short.", "Energies are from the Fermi level, and states are counted down to −12 eV, or −17 for In 5s. A shell may have gaps between its marks, so its centre is a mean and needn't be a level. Weight in a distant band can pull a mark far out, and the centre too.", "Densities of states are of both spins, and are converged to about 5%, except beside narrow peaks and in dips. Those at the Fermi level are averaged over about 0.1 eV, so beside a steep edge they take in its tail.", "The rest of the states lies in shells that aren't named, such as most elements' outer s, or in no orbital, as between the atoms. Most metals' empty p shells aren't projected on, so their neighbours' counts and shares take in part of that weight.", "These states are calculated without spin–orbit coupling, which would split Hf 5d and In 5p."], "values": {"filled_shells": {"Hf 5d": {"electrons_per_atom": 2.8, "centre_eV": -3.14, "lower_mark_eV": -6.7, "upper_mark_eV": -0.6}, "Ti 3d": {"electrons_per_atom": 2.7, "centre_eV": -2.3, "lower_mark_eV": -6.1, "upper_mark_eV": -0.3}, "In 5s": {"electrons_per_atom": 1.1, "centre_eV": -6.02, "lower_mark_eV": -9.1, "upper_mark_eV": -2.6}, "In 5p": {"electrons_per_atom": 2.2, "centre_eV": -3.25, "lower_mark_eV": -7.4, "upper_mark_eV": -1.3}, "N 2p": {"electrons_per_atom": 4.0, "centre_eV": -5.85, "lower_mark_eV": -7.1, "upper_mark_eV": -4.7}}, "states_at_the_fermi_level_per_eV_per_atom": 0.42, "mean_states_per_eV_per_atom_in_ranges_from_the_fermi_level": {"−1.5 to 0 eV": 0.37, "−0.3 to 0 eV": 0.39, "0 to 0.3 eV": 0.39, "0 to 1.5 eV": 0.56}, "shares_at_the_fermi_level_percent": {"Ti 3d": 41, "Hf 5d": 41, "In 5p": 9, "N 2p": 3, "In 5s": 1, "the rest": 5}, "states_at_the_fermi_level_per_eV_per_atom_of_its_element": {"Hf 5d": 0.51, "Ti 3d": 1.03, "In 5s": 0.012, "In 5p": 0.16, "N 2p": 0.049}}, "structure": {"cell": {"a": 9.545, "b": 5.514, "c": 14.896, "beta": 102.33}, "sites": [["Hf", "8f", 0.1117, 0.0836, 0.0853], ["Hf", "8f", 0.2218, 0.083, 0.4148], ["Ti", "8f", 0.057, 0.4171, 0.9218], ["In", "4e", 0, 0.9031, 0.25], ["In", "8f", 0.16, 0.4233, 0.2499], ["N", "4c", 0.25, 0.25, 0], ["N", "8f", 0.0824, 0.2523, 0.5]], "relaxed_in": "r²SCAN", "starting_structure": "a calculated one from the Open Quantum Materials Database"}, "ground_state": {"method": "r²SCAN", "program": "our DFT code", "energy_above_hull_meV_per_atom": 13, "magnetic_order": "none"}, "notes_on_the_results": {"notes": ["Within 1.5 eV of the Fermi level the density of states, per eV and atom and averaged over about 0.1 eV, is highest (0.81) at +1.45 eV. Within 1.5 eV of the Fermi level it is lowest (0.26) at −0.75 eV."]}, "run_times": {"this_property": ["Our DFT code, r²SCAN single point with density of states (24 atoms, 192 k-points, 980-point k-mesh for the density of states): 2.0 min on 16 vCPUs (AMD EPYC)."]}}